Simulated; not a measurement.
{"formula": "OsC4O4Cl2", "space_group": "P4_2/mnm", "property": "relaxed structure and formation energy", "method": {"name": "r²SCAN+rVV10", "program": "dft", "known_error": "On crystals of molecules or chains in our tests, it missed measured formation enthalpies by 0.07 eV per atom and volumes by 3% on average. Its competing phases and elements may have used any of our builds. Put on one zero, their energies agreed within 0.13 meV per atom in nine of ten, but about one magnetic run in fifty ended in another state."}, "notes": ["A learned potential took the relaxation's first steps, and DFT finished it. No distortion of lower symmetry was looked for, except any that an order of spins or orbitals brings, so the crystal may be unstable against one.", "The values with spin–orbit coupling rest on a further run, with no atom moved. All the others leave it out.", "The hull is built from a list of measured and predicted phases of these elements, in the same method. Most of those were relaxed by a learned potential and then loosely by DFT, which in a few left the potential's cell as it was.", "In our tests the cohesive energies of 22 transition metals missed by 0.4 eV per atom on average, and a compound carries its elements' errors in proportion.", "The cohesive energy is relative to free atoms, and not to free molecules.", "The formation energy is relative to hcp Os, graphite, O₂ molecules and Cl₂ molecules.", "A real form can lie above another if it is made at high pressure or temperature. DFT can also misrank two forms, as r²SCAN puts rutile above anatase, and hcp Co above bcc.", "Another structure of this formula may hold other molecules, as an isomer does, and then isn't a form of the same compound.", "In a crystal of molecules, the gap in r²SCAN+rVV10 was typically 35 to 45% narrower than by G₀W₀ in our tests."], "values": {"formation_energy_eV_per_atom": -0.782, "energy_above_hull_meV_per_atom": 148, "cohesive_energy_eV_per_atom": 5.64, "band_gap_eV": 2.71, "gap_is_direct": false, "least_direct_gap_eV": 2.8, "density_g_per_cm3": 3.29, "volume_Å3_per_atom": 17.11, "magnetic_order": "none", "formation_energy_with_spin_orbit_eV_per_atom": -0.777, "band_gap_with_spin_orbit_eV": 2.63, "least_direct_gap_with_spin_orbit_eV": 2.7, "dimensions_of_bonding": 0, "is_polar": false, "nearest_neighbours_Å": {"C–O": 1.13, "Os–C": 1.97, "Os–Cl": 2.42}, "neighbours": {"Os": "4 C at 1.97 Å and 2 Cl at 2.42 Å [OsC₄Cl₂ octahedron]", "C": "1 O at 1.13 Å and 1 Os at 1.97 Å (O–C–Os 177°)", "O": "1 C at 1.13 Å", "Cl": "1 Os at 2.42 Å"}, "lowest_mixture_of_other_formulas": [{"formula": "OsC2O2Cl2", "space_group": "C2/c", "share_of_atoms": 0.636, "formation_energy_eV_per_atom": -0.869, "structure_is_from": "our own calculations"}, {"formula": "CO2", "space_group": "Pa-3", "share_of_atoms": 0.273, "formation_energy_eV_per_atom": -1.384, "structure_is_from": "the Materials Project"}, {"formula": "C", "share_of_atoms": 0.091}], "energy_above_that_mixture_meV_per_atom": 148}, "measured": ["Measured at an unlisted temperature: a = 5.806 Å and c = 11.626 Å (Inorganica Chimica Acta 359, 853, 2006; COD 1528577). The relaxed volume is 3.9% smaller. In the measured cell, the relaxed fractional coordinates put every atom within 0.06 Å of its measured place.", "Measured: volume 17.81 Å³/atom (diffraction)."], "structure": {"cell": {"a": 5.745, "c": 11.408}, "sites": [["Os", "2a", 0, 0, 0], ["C", "8j", 0.3307, 0.3307, 0.3769], ["O", "8j", 0.2385, 0.2385, 0.3024], ["Cl", "4f", 0.2979, 0.2979, 0]], "relaxed_in": "r²SCAN+rVV10", "before_relaxation": {"source": "a measured one from the Crystallography Open Database", "space_group": "P4_2/mnm", "cell": {"a": 5.806, "c": 11.626}, "sites": [["Os", "2a", 0, 0, 0], ["C", "8j", 0.3308, 0.3308, 0.3788], ["O", "8j", 0.2394, 0.2394, 0.3069], ["Cl", "4f", 0.2932, 0.2932, 0]]}}, "notes_on_the_results": {"notes": ["The strongest bonds, judged by their lengths, form separate OsC₄O₄Cl₂ groups, and the shortest contact between those is O–O at 3.11 Å.", "Another structure of this formula, a measured one (COD 1528576) in space group C2/c, lies 50 meV per atom below the crystal. That structure has a formation energy of −0.832 eV per atom and 17.2 Å³ per atom, and is listed with 22 atoms in its primitive cell. On its own mesh of k-points, that structure's gap is 3.3 eV in r²SCAN+rVV10.", "No moments survive from a start with parallel spins.", "The band gap is indirect, from Z to a point near k = (0.32, 0.32, 0.5). The least direct gap lies at a point near k = (0.25, 0.25, 0.5). Here k is in the reciprocal axes of the conventional cell."]}, "run_times": {"relaxation_and_ground_state": ["r²SCAN+rVV10 single point, 2 runs (22 atoms): 14 s (16 k-points) and 25 s (32 k-points, spin-polarised) on 4 vCPUs (Intel Xeon).", "r²SCAN+rVV10 relaxation, 2 runs (22 atoms): 12 s (32 k-points, 7 steps) and 12 s (100 k-points, 2 steps) on 16 vCPUs (Intel Xeon).", "r²SCAN+rVV10 single point with band energies, 3 runs (22 atoms, 32 k-points): from 9 s (bands at 43 k-points) to 13 s (bands at 19 k-points) on 16 vCPUs (Intel Xeon), summing to 32 s.", "r²SCAN+rVV10 single point with band energies, 3 runs (22 atoms, 32 k-points): from 16 s (bands at 6 k-points) to 19 s (bands at 10 k-points) on 4 vCPUs (Intel Xeon), summing to 52 s.", "r²SCAN+rVV10+SOC single point with band energies (22 atoms, 16 k-points, bands at 13 k-points): 21 s on 16 vCPUs (Intel Xeon).", "Together these used 27 vCPU-minutes."]}}